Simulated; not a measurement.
{"formula": "YFe4Al8", "space_group": "I4/mmm", "property": "relaxed structure and formation energy", "method": {"name": "r²SCAN", "program": "dft", "known_error": "On magnetic metals in our tests, it missed measured formation enthalpies by 0.08 eV per atom and volumes by 2% on average."}, "notes": ["A learned potential took the relaxation's first steps, and DFT finished it. No distortion of lower symmetry was looked for, except any that an order of spins or orbitals brings, so the crystal may be unstable against one.", "The hull is built from a list of measured and predicted phases of these elements, in the same method. Most of those were relaxed by a learned potential and then loosely by DFT, which in a few left the potential's cell as it was.", "In our tests the cohesive energies of 22 transition metals missed by 0.4 eV per atom on average, and a compound carries its elements' errors in proportion.", "The states at the Fermi level are averaged over about 0.1 eV.", "A label such as Al1 counts that element's sites, in the structure's order.", "Our list of phases has no other structure of this formula, so none was compared.", "r²SCAN puts the magnetic metals Cr, Fe and Co too low in energy beside many of their compounds, so one that has been made can seem unstable, most of all where that element is among its competing phases. In our tests, the formation energies of CoSb, Co₂P, Zr₂Co, HfCo₂, FeGe, FeSi and Cr₃Si lay about 0.1 to 0.2 eV per atom above measured ones, but those of Pt's alloys with Cr or Fe (CrPt₃, FePt, FePt₃ and Fe₃Pt) lay about as far below.", "r²SCAN can give a metal moments that are too large, or that the real one lacks, and can choose the wrong order."], "values": {"formation_energy_eV_per_atom": -0.379, "energy_above_hull_meV_per_atom": 0, "cohesive_energy_eV_per_atom": 4.34, "band_gap_eV": 0.0, "states_at_fermi_level_per_eV_per_atom": 0.48, "unenhanced_sommerfeld_coefficient_mJ_per_K2_per_mol_of_atoms": 1.13, "density_g_per_cm3": 4.62, "volume_Å3_per_atom": 14.61, "magnetic_order": "ferromagnetic", "kind_of_order_is_decided_in_this_method": true, "net_moment_μB_per_formula_unit": 7.06, "dimensions_of_bonding": 3, "is_polar": false, "nearest_neighbours_Å": {"Fe–Fe": 2.5, "Fe–Al": 2.52, "Y–Al": 2.98}, "neighbours": {"Y": "12 Al (4 at 2.98 and 8 at 3.16 Å) and 8 Fe at 3.33 Å", "Fe": "2 Fe at 2.50 Å, 8 Al (4 at 2.52 and 4 at 2.64 Å) and 2 Y at 3.33 Å [icosahedron]", "Al1": "4 Fe at 2.64 Å, 9 Al (5 at 2.71 to 2.79 and 4 at 3.17 Å) and 1 Y at 2.98 Å", "Al2": "4 Fe at 2.52 Å, 6 Al (2 at 2.71, 2 at 2.74 and 2 at 2.79 Å) and 2 Y at 3.16 Å [distorted icosahedron]"}, "lowest_mixture_of_other_formulas": [{"formula": "YFe5Al7", "space_group": "Imm2", "share_of_atoms": 0.5, "formation_energy_eV_per_atom": -0.358, "structure_is_from": "the Materials Project"}, {"formula": "YFe3Al9", "space_group": "C2/m", "share_of_atoms": 0.5, "formation_energy_eV_per_atom": -0.344, "structure_is_from": "the Materials Project"}], "energy_above_that_mixture_meV_per_atom": -28}, "structure": {"cell": {"a": 8.719, "c": 4.997}, "sites": [["Y", "2a", 0, 0, 0], ["Fe", "8f", 0.25, 0.25, 0.25], ["Al", "8i", 0.3416, 0, 0], ["Al", "8j", 0.2775, 0.5, 0]], "relaxed_in": "r²SCAN", "before_relaxation": {"source": "a calculated one from the Materials Project", "space_group": "I4/mmm", "cell": {"a": 8.709, "c": 4.992}, "sites": [["Y", "2a", 0, 0, 0], ["Fe", "8f", 0.25, 0.25, 0.25], ["Al", "8i", 0.3419, 0, 0], ["Al", "8j", 0.2777, 0.5, 0]]}}, "notes_on_the_results": {"notes": ["The formation energy is relative to hcp Y (ferromagnetic in r²SCAN, unlike the real metal; the moments lower it by about 40 meV per atom), ferromagnetic bcc Fe and fcc Al.", "The relaxed crystal is itself among the listed phases, one from the Materials Project, and the Materials Project or the COD lists a sample in its space group."]}, "run_times": {"relaxation_and_ground_state": ["r²SCAN single point, 4 runs (13 atoms): from 5 s (256 k-points, light settings) to 28 s (256 k-points, spin-polarised, light settings) on 4 vCPUs (AMD EPYC), summing to 68 s.", "r²SCAN single point, 15 runs (spin-polarised): from 8 s (13 atoms, 256 k-points, light settings) to 70 s (26 atoms, 128 k-points, light settings) on 16 vCPUs, summing to 5.7 min.", "r²SCAN relaxation, 4 runs (spin-polarised): from 27 s (13 atoms, 180 k-points, 6 steps) to 7.3 min (26 atoms, 120 k-points, 6 steps) on 16 vCPUs, summing to 9.7 min.", "r²SCAN single point with band energies (13 atoms, 500 k-points, bands at 140 k-points, spin-polarised): 17 s on 16 vCPUs (AMD EPYC).", "Together these used 4.2 vCPU-hours."]}}